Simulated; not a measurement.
{"material": "amorphous Nb₆₃Zr₂₂Ti₁₀Si₅ oxide", "family": "optical oxide films and glasses", "design": {"base": "Nb", "second": "Zr", "second_percent": 22, "third": "Ti", "third_percent": 10, "fourth": "Si", "fourth_percent": 5}, "nominal_atomic_percent": {"Nb": 19.0, "O": 69.83, "Si": 1.51, "Ti": 3.02, "Zr": 6.64}, "method": "One cell of this glass, which learned potentials quenched from the melt and DFT then relaxed. One cell's values scatter about the glass's. Springs kept the hot anions from pairing. So fast a quench leaves more disorder than a real glass has, and the composition may really crystallise or unmix. VASP then calculated the cells in r²SCAN+rVV10 at one k-point, without spin. A cell counts as relaxed if no force is over 0.15 eV/Å. A learned potential proposes how the ions follow a strain or a field, and directions in which it slides are pinned. That can leave one cell's modulus a fifth too high. The moduli are Voigt's averages, an upper bound. Neighbours are counted within 1.32 times the cation's usual distance to its three nearest anions, and their means are over the cations. The mean bond length averages each kind of bond's median. The formation energy is from the elements' crystals and molecules, whose runs had their own cutoff and k-meshes, with no correction. The electrons' responses are plain r²SCAN's. The spectrum is of independent electrons on a finer mesh, with the empty bands raised by HSE06's shift. Tauc's line is fitted where α is 30,000 to 200,000 per cm, and no gap is given where it ends well below the cells' lowest transitions. The index is at 633 nm, from ε∞ in a finite field, with that spectrum's dispersion.", "check_against_measurements": {"summary": "Against measurements on dense films and bulk glasses of oxides and oxynitrides, this method's mean error, and its root-mean-square error in a change, were: density 1% low and 5% (45 cases); Young's modulus 18% low and 21% (29 cases); index 1% high and 3% (34 cases); dielectric constant κ 3% low and 37% (76 cases); Tauc gap 13% low and 23% (31 cases, and 1 with no value). Over amorphous materials of all sorts, they were 1% high and 2% for 50 bond lengths, and 1% high and 13% for 53 coordination numbers. No formation energy or thermal conductivity was compared.", "properties": {"density": {"bar": "met", "least_change_taken_as_resolved": "12%"}, "Young's modulus": {"bar": "missed, with an error in a change of 21% (23% among films), against a bar of 11% and 64% for predicting no change", "least_change_taken_as_resolved": "26%"}, "refractive index": {"bar": "missed, with an error in a change of 4.1% among films, against a bar of 3.5% and 19% for predicting no change", "least_change_taken_as_resolved": "7%"}, "dielectric constant κ": {"bar": "missed, with an error in a change of 37% (45% among films), against a bar of 15% and 90% for predicting no change", "least_change_taken_as_resolved": "57%"}, "Tauc gap": {"bar": "missed, with an error in a change of 23%, against a bar of 9% and 39% for predicting no change", "least_change_taken_as_resolved": "26%"}, "mean bond length": {"bar": "missed, with an error in a change of 2.7% among films, against a bar of 2% and 22% for predicting no change", "least_change_taken_as_resolved": "4%"}, "mean coordination number": {"bar": "missed, with an error in a change of 13% (15% among films), against a bar of 10% and 69% for predicting no change", "least_change_taken_as_resolved": "17%"}}}, "atoms_in_the_cell": {"Nb": 18, "O": 67, "Si": 1, "Ti": 3, "Zr": 7}, "density_g_per_cm3": 4.411, "youngs_modulus_gpa": 80.738, "mean_coordination": 5.586, "mean_bond_length_angstrom": 1.981, "formation_energy_ev_per_atom": -3.066, "bulk_modulus_gpa": 74.16, "shear_modulus_gpa": 30.616, "failures": [], "structure_from_the_learned_potential": {"cubic_cell_side_angstrom": 11.05, "positions_angstrom": {"Nb": [[9.171, 1.386, 5.814], [6.065, 11.006, 7.603], [3.568, 6.834, 7.294], [4.131, 1.726, 1.456], [0.799, 5.658, 3.308], [0.797, 1.565, 3.236], [7.413, 2.821, 2.853], [7.11, 6.242, 8.31], [7.445, 2.604, 8.846], [0.392, 4.815, 6.858], [0.071, 2.189, 9.153], [10.28, 10.824, 0.598], [4.823, 7.471, 10.304], [0.105, 9.945, 7.279], [3.423, 1.633, 8.374], [6.013, 8.098, 2.902], [3.409, 6.577, 1.912], [3.831, 1.044, 4.87]], "O": [[10.567, 1.469, 1.533], [7.594, 6.947, 6.578], [5.849, 3.102, 1.865], [0.525, 3.802, 2.479], [3.711, 3.514, 8.041], [1.022, 4.818, 5.0], [9.626, 9.001, 7.491], [0.773, 9.273, 5.653], [6.735, 3.398, 10.285], [0.665, 7.946, 3.436], [6.239, 6.008, 10.206], [10.552, 0.553, 9.916], [8.733, 3.371, 1.727], [3.24, 8.167, 0.499], [5.847, 9.027, 10.36], [1.257, 9.584, 8.652], [9.571, 9.836, 2.423], [7.615, 4.182, 4.106], [4.788, 1.258, 3.261], [6.841, 9.446, 1.847], [6.529, 9.23, 7.542], [2.207, 2.005, 4.367], [0.615, 10.841, 3.502], [1.604, 6.06, 1.559], [6.925, 6.735, 3.669], [3.792, 5.822, 10.953], [10.928, 5.211, 8.701], [10.014, 5.15, 0.185], [5.477, 7.183, 1.29], [4.851, 0.304, 0.603], [4.666, 2.859, 5.407], [9.284, 2.793, 9.267], [9.761, 5.25, 6.237], [2.877, 1.097, 6.754], [0.502, 3.114, 10.659], [5.357, 7.126, 8.326], [7.486, 0.898, 1.713], [3.184, 7.688, 9.081], [8.725, 6.46, 9.254], [7.838, 0.128, 6.712], [6.821, 4.494, 7.823], [6.776, 9.357, 4.395], [7.778, 1.451, 4.247], [4.139, 8.201, 3.176], [4.537, 0.141, 8.797], [0.59, 3.05, 7.43], [4.599, 5.535, 6.435], [3.148, 10.42, 4.358], [5.179, 0.131, 6.001], [2.584, 6.502, 3.794], [10.585, 0.697, 7.125], [5.891, 2.14, 7.672], [4.317, 5.035, 2.214], [10.001, 5.846, 3.398], [0.058, 7.31, 10.205], [9.259, 7.978, 4.74], [3.466, 8.225, 6.138], [0.729, 9.767, 0.53], [1.862, 6.098, 7.176], [1.895, 1.388, 9.318], [8.72, 10.088, 10.995], [2.345, 1.474, 1.804], [8.479, 2.656, 6.854], [7.16, 0.746, 9.378], [9.288, 10.456, 4.929], [4.068, 2.96, 11.034], [10.423, 2.049, 4.51]], "Si": [[10.195, 6.024, 9.877]], "Ti": [[5.064, 3.751, 6.832], [10.484, 9.194, 3.937], [10.462, 3.599, 1.046]], "Zr": [[5.262, 4.519, 0.361], [2.451, 8.579, 4.442], [8.033, 9.075, 6.132], [6.765, 10.668, 0.097], [7.875, 10.67, 3.236], [8.527, 5.951, 4.755], [1.616, 8.444, 10.326]]}}, "structure_relaxed_by_dft": {"cubic_cell_side_angstrom": 11.019, "positions_angstrom": {"Nb": [[9.13, 1.374, 5.825], [5.992, 10.934, 7.621], [3.54, 6.82, 7.263], [4.126, 1.745, 1.426], [0.786, 5.696, 3.254], [0.803, 1.559, 3.269], [7.286, 2.824, 2.935], [7.121, 6.194, 8.282], [7.42, 2.577, 8.785], [0.466, 4.762, 6.754], [0.128, 2.509, 9.155], [10.293, 10.853, 0.501], [4.819, 7.471, 10.246], [0.1, 9.916, 7.266], [3.486, 1.752, 8.384], [6.014, 8.067, 2.877], [3.399, 6.579, 1.889], [3.877, 1.073, 4.86]], "O": [[10.526, 1.466, 1.595], [7.571, 6.941, 6.561], [5.788, 3.132, 1.814], [0.531, 3.781, 2.539], [3.7, 3.647, 7.96], [1.05, 4.794, 4.958], [9.579, 8.979, 7.483], [0.751, 9.232, 5.632], [6.729, 3.433, 10.2], [0.636, 7.917, 3.394], [6.296, 6.049, 10.174], [10.664, 0.723, 9.946], [8.653, 3.349, 1.88], [3.225, 8.136, 0.501], [5.825, 9.023, 10.306], [1.222, 9.556, 8.663], [9.533, 9.826, 2.417], [7.503, 4.168, 4.21], [4.837, 1.298, 3.237], [6.837, 9.407, 1.812], [6.469, 9.163, 7.53], [2.204, 1.984, 4.412], [0.658, 10.781, 3.497], [1.568, 6.045, 1.513], [6.934, 6.708, 3.638], [3.787, 5.805, 10.85], [10.908, 4.685, 8.828], [9.931, 5.084, 0.28], [5.455, 7.15, 1.264], [4.798, 0.282, 0.607], [4.732, 2.881, 5.336], [9.219, 2.668, 9.351], [9.783, 5.293, 6.297], [2.966, 1.194, 6.761], [0.573, 3.147, 10.813], [5.316, 7.031, 8.284], [7.388, 0.918, 1.714], [3.203, 7.746, 9.024], [8.794, 6.212, 9.14], [7.781, 0.129, 6.718], [6.795, 4.476, 7.74], [6.755, 9.325, 4.367], [7.722, 1.438, 4.27], [4.141, 8.163, 3.175], [4.47, 0.129, 8.78], [0.651, 2.985, 7.269], [4.566, 5.58, 6.317], [3.177, 10.424, 4.328], [5.179, 0.127, 5.974], [2.558, 6.498, 3.76], [10.51, 0.67, 7.086], [5.756, 2.145, 7.7], [4.273, 5.023, 2.167], [9.95, 5.8, 3.414], [0.164, 7.041, 9.979], [9.216, 7.965, 4.732], [3.386, 8.207, 6.109], [0.657, 9.627, 0.492], [1.799, 6.078, 7.281], [1.891, 1.603, 9.243], [8.702, 10.148, 10.918], [2.346, 1.524, 1.831], [8.448, 2.664, 6.884], [7.082, 0.723, 9.322], [9.248, 10.445, 4.916], [4.099, 2.916, 10.896], [10.379, 2.032, 4.518]], "Si": [[10.214, 5.76, 9.854]], "Ti": [[5.064, 3.808, 6.759], [10.427, 9.18, 3.909], [10.402, 3.528, 1.158]], "Zr": [[5.264, 4.517, 0.302], [2.425, 8.614, 4.39], [7.996, 9.06, 6.126], [6.735, 10.674, 0.104], [7.842, 10.65, 3.21], [8.494, 5.931, 4.783], [1.585, 8.332, 10.276]]}}, "run_times": ["melt and quench on the learned potential PET-MAD-S 1.6 (with VASP's single points, to correct its pressure), 6 runs (96 to 103 atoms): 6,403 to 7,042 s each on 4 vCPUs (AMD EPYC).", "r²SCAN+rVV10 relaxation in VASP, 6 runs (96 to 103 atoms): 510 to 2,155 s each on 16 vCPUs (AMD EPYC, Intel Xeon).", "r²SCAN response to a field in VASP, 4 runs (96 to 103 atoms): 2,323 to 3,215 s each on 16 vCPUs (AMD EPYC, Intel Xeon).", "r²SCAN response to a field in VASP (again, by damped steps, as the Born charges had missed their sum rule), 2 runs (96 to 103 atoms): 2,869 to 7,979 s each on 16 vCPUs (AMD EPYC).", "r²SCAN+rVV10 force constants in VASP, 4 runs (96 to 103 atoms): 897 to 1,367 s each on 16 vCPUs (AMD EPYC, Intel Xeon).", "r²SCAN+rVV10 elastic constants in VASP, 6 runs (96 to 103 atoms): 717 to 1,650 s each on 16 vCPUs (AMD EPYC, Intel Xeon).", "HSE06 levels in VASP, 4 runs (96 to 103 atoms): 213 to 364 s each on 16 vCPUs (AMD EPYC, Intel Xeon).", "r²SCAN optical spectrum in VASP, 4 runs (96 to 103 atoms): 531 to 1,210 s each on 16 vCPUs (AMD EPYC, Intel Xeon)."]}